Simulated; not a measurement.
{"formula": "PbC12N4H10Br2", "space_group": "P-1", "property": "point defect", "of": {"defect": "S on N's site", "site": ["N", "2i", 0.4851, 0.5581, 0.4728]}, "method": {"name": "HSE06 supercell at one k-point, with the atoms held where r²SCAN+rVV10 left them after a search in PBEsol, and corrected for its size", "program": "VASP 6.6.1, with our DFT code for the band gap and the permittivities, and pydefect 0.10.1 for the correction"}, "notes": ["Charges from +1 to −1 were calculated, in a supercell of 87 atoms whose images lie 10.3 Å apart. There, at one mean-value k-point, away from Γ, VASP relaxed twelve defect structures with PBEsol, and then, with r²SCAN+rVV10, the best at each charge that the defect held. A relaxation stops, often at its first step in the second functional, once it is predicted to gain under 4 meV more in the first or 8 meV in the second, and that gain is counted. One that runs out of steps may have up to 50 meV left. The size correction (after Kumagai and Oba) uses a static permittivity of 4.2 to 9.0 by axis. Of two sites it is on the one that is lowest at a charge of +1, by 0.66 eV in PBEsol. Its other charges were started only there, and on another site its levels may differ.", "Only the nearest neighbours are listed, so longer bonds may be left out.", "In such a compound of Pb, HSE06's gap may be too wide as well as too narrow, and the levels' depths err with it."], "caution": "Some of these results are doubtful; see the notes after them.", "values": {"host_band_gap_eV": 2.5, "stable_charges": [1, 0], "further_charges_may_be_stable": true, "transition_levels": [{"charges": "+1/0", "above_valence_band_eV": 0.71, "below_conduction_band_eV": 1.79}]}, "structure": {"cell": {"a": 4.106, "b": 9.303, "c": 10.614, "alpha": 108.6, "beta": 94.8, "gamma": 91.84}, "sites": [["Pb", "1a", 0, 0, 0], ["C", "2i", 0.0389, 0.4074, 0.8062], ["C", "2i", 0.0929, 0.3061, 0.876], ["C", "2i", 0.1729, 0.6383, 0.3114], ["C", "2i", 0.2418, 0.5304, 0.3823], ["C", "2i", 0.2452, 0.8805, 0.2795], ["C", "2i", 0.3155, 0.7867, 0.3551], ["N", "2i", 0.0463, 0.8351, 0.1653], ["N", "2i", 0.4851, 0.5581, 0.4728], ["H", "2i", 0.088, 0.425, 0.3542], ["H", "2i", 0.1579, 0.5209, 0.8421], ["H", "2i", 0.2541, 0.3376, 0.9684], ["H", "2i", 0.3534, 0.9959, 0.3086], ["H", "2i", 0.4804, 0.8258, 0.446], ["Br", "2i", 0.4489, 0.7902, 0.8299]], "relaxed_in": "r²SCAN+rVV10", "starting_structure": "a measured one from the Crystallography Open Database"}, "ground_state": {"method": "r²SCAN+rVV10", "program": "our DFT code", "energy_above_hull_meV_per_atom": 253, "magnetic_order": "none"}, "notes_on_the_results": {"notes": ["VASP then ran HSE06 on three of the defect's structures and on the perfect cell, with the atoms held. Those are the states that were stable in r²SCAN or might become so, and the hybrid hasn't tested any other charge. The valence-band top is the perfect cell's highest level, moved by r²SCAN's step from its k-point to the true top, and the gap of 2.5 eV is HSE06's by our DFT code. These values leave out spin–orbit coupling, which narrows the ground state's gap by 0.03 eV.", "A charge of −1 isn't counted, since its last carriers may belong to the host, and stay near the defect only in so small a cell. But it may be a real state of the defect.", "As the Fermi level rises through the gap, the defect's charge seems to go from +1 to 0, then −1. (+1/0) lies 0.71 eV above the valence-band top and 1.79 eV below the conduction-band bottom. (0/−1) isn't settled, and came out 2.34 eV above the valence-band top and 0.16 eV below the conduction-band bottom.", "Counting from the valence-band top, the study from r²SCAN+rVV10's energies, in the same gap, has (+1/0) at 0.66 eV.", "At a charge of +1, it has 1 C at 1.63 Å and 1 N at 1.65 Å, where N had 1 C at 1.29 Å and 1 N at 1.38 Å, and lies 0.4 Å off the site. At a charge of 0, with one unpaired electron, it has 1 N at 1.65 Å and 1 C at 1.68 Å, where N had 1 C at 1.29 Å and 1 N at 1.38 Å, and lies 0.6 Å off the site, and 2 H atoms have moved 0.7 to 0.8 Å off their sites. At a charge of −1, it has 1 N at 1.63 Å and 1 C at 1.69 Å, where N had 1 C at 1.29 Å and 1 N at 1.38 Å, and lies 0.7 Å off the site, and 2 H atoms have moved 0.7 to 0.9 Å off their sites.", "At a charge of −1 the extra electrons spread widely from each of the search's usual starting structures that settled in PBEsol, whose conduction band lies too low. A DX centre isn't ruled out.", "The remaining notes are on the crystal's structure and ground state.", "Spin–orbit coupling narrows the gap in r²SCAN+rVV10 little, if at all. In our tests on such compounds of Pb, Bi or Po, that gap was typically 20 to 30% narrower than HSE06's, which may itself be too wide."], "on_the_method": {"known_error": "Twenty donors' levels were 0.13 eV from measured ones on average, but the eight deeper than 0.1 eV were 0.3 off and the worst 1.2."}}, "run_times": {"this_property": ["Our DFT code, r²SCAN single point, 2 runs (29 atoms): 8 s (30 k-points) and 11 s (120 k-points) on 16 vCPUs (AMD EPYC).", "Our DFT code, r²SCAN single point with band energies, 3 runs (29 atoms, 30 k-points): from 6 s (bands at 23 k-points) to 15 s (bands at 15 k-points) on 16 vCPUs, summing to 33 s.", "Our DFT code, HSE06 single point with band energies (29 atoms, 30 k-points, bands at 3 k-points): 6.4 min on 16 vCPUs (Intel Xeon).", "Our DFT code, r²SCAN single point with band energies (29 atoms, 63 k-points, bands at 4 k-points): 8 s on 16 vCPUs (AMD EPYC).", "Our DFT code, r²SCAN DFPT Γ-point phonons, permittivity and Born charges with their ground state (29 atoms, 48 k-points, further k-points of its own for the field's response): 1.9 min on 16 vCPUs (Intel Xeon).", "pydefect, finite-size charge corrections, 13 runs: 2 to 4 s each on 4 vCPUs (AMD EPYC), summing to 33 s.", "Its runs, timed or not, include those on the perfect crystal, and the semilocal search for the defect's structures."]}}